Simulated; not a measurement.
{"formula": "Tl3In3SnBr8", "space_group": "R-3m", "property": "band gap", "method": {"name": "HSE06, without phonons or spin–orbit coupling, but for the values that name the coupling", "program": "dft", "known_error": "In our tests on 150 semiconductors to which it gave 1 to 4 eV, HSE06 missed the measured gap by 0.3 eV on average, and was up to about 1 eV too narrow in ionic ones."}, "notes": ["The change that spin–orbit coupling makes to the gap is from HSE06 made self-consistent with it.", "In our tests on five halides of Tl or Pb, HSE06's gap with the coupling was 0.4 to 1.0 eV narrower than the measured one."], "values": {"band_gap_eV": 2.22, "gap_type": "direct", "valence_top_at": "Γ", "conduction_bottom_at": "Γ", "least_direct_gap_eV": 2.22, "band_gap_with_spin_orbit_eV": 2.09, "least_direct_gap_with_spin_orbit_eV": 2.09}, "structure": {"cell": {"a": 9.255, "c": 22.788}, "sites": [["Tl", "9d", 0.5, 0, 0.5], ["In", "9e", 0.5, 0, 0], ["Sn", "3a", 0, 0, 0], ["Br", "6c", 0, 0, 0.2508], ["Br", "18h", 0.1535, 0.8465, 0.076]], "relaxed_in": "r²SCAN+rVV10", "starting_structure": "a calculated one from the Alexandria database"}, "ground_state": {"method": "r²SCAN+rVV10", "program": "dft", "energy_above_hull_meV_per_atom": 83, "band_gap_eV": 1.81, "band_gap_with_spin_orbit_eV": 1.69, "magnetic_order": "none"}, "run_times": {"this_property": ["HSE06 single point, 2 runs (15 atoms): 12 s (9 k-points) and 26 s (16 k-points) on 16 vCPUs (Intel Xeon).", "HSE06+SOC single point (15 atoms, 9 k-points): 27 s on 16 vCPUs (AMD EPYC).", "Together these used 17 vCPU-minutes."]}}